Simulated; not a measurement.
{"formula": "K3La2NdTe6", "space_group": "C2/m", "property": "relaxed structure and formation energy", "method": {"name": "r²SCAN+rVV10", "program": "our DFT code"}, "notes": ["A learned potential took the relaxation's first steps, and DFT finished it. No distortion of lower symmetry was looked for, except any that an order of spins or orbitals brings, so the crystal may be unstable against one.", "The values with spin–orbit coupling rest on a further run, with no atom moved. All the others leave it out. In our tests on six compounds, our DFT code and VASP differed by 0.01 eV per atom on average in the coupling's effect on the formation energy.", "The hull is built from a list of measured and predicted phases of these elements, in the same method. Most of those were relaxed by a learned potential and then loosely by DFT, which in a few left the potential's cell as it was.", "A label such as K1 counts that element's sites, in the structure's order.", "The formation energy is relative to bcc K, double hcp La, double hcp Nd and trigonal Te.", "Our list of phases has no other structure of this formula, so none was compared.", "Nd is calculated as trivalent, with its 4f electrons held in the core, so their moment and levels are left out. Its PAW file is pslibrary's, regenerated with an added f projector that was set by agreement with VASP.", "Holding 4f in the core leaves false steps in formation energy from one lanthanide to the next. The energy above the hull mostly cancels these steps. A frozen 4f shell overstates the lanthanides' contraction. In our r²SCAN tests against measured cells, insulators' volumes were typically 2% too large with Pr or Nd and 1 to 2% too small with Dy to Tm, against 0.5% too large with Y, La or Lu.", "The gap in r²SCAN+rVV10 is typically 20 to 30% too narrow, by our tests.", "With spin–orbit coupling a gap in r²SCAN+rVV10 is usually too narrow, so it needn't be nearer the real one than the gap without.", "Its values with spin–orbit coupling are our DFT code's without it, plus the changes that VASP finds in r²SCAN, since our DFT code can't add it with our PAW files that hold 4f electrons in the core."], "values": {"formation_energy_eV_per_atom": -1.721, "energy_above_hull_meV_per_atom": 0, "band_gap_eV": 1.78, "gap_is_direct": false, "least_direct_gap_eV": 2.16, "density_g_per_cm3": 4.77, "volume_Å3_per_atom": 37.88, "magnetic_order_without_4f_moments": "none", "formation_energy_with_spin_orbit_eV_per_atom": -1.708, "band_gap_with_spin_orbit_eV": 1.53, "least_direct_gap_with_spin_orbit_eV": 2.04, "dimensions_of_bonding": 3, "is_polar": false, "nearest_neighbours_Å": {"Nd–Te": 3.19, "La–Te": 3.23, "K–Te": 3.5}, "neighbours": {"K1": "6 Te (4 at 3.50 and 2 at 3.54 Å) [KTe₆ octahedron, angles 82 to 98°]", "K2": "6 Te (2 at 3.50, 2 at 3.51 and 2 at 3.53 Å) [KTe₆ octahedron, angles 82 to 97°]", "La": "6 Te (4 at 3.23 and 2 at 3.24 Å) [LaTe₆ octahedron, angles 87 to 93°]", "Nd": "6 Te (4 at 3.19 and 2 at 3.20 Å) [NdTe₆ octahedron]", "Te1": "1 Nd at 3.20 Å, 2 La at 3.23 Å and 3 K (2 at 3.51 and 1 at 3.54 Å)", "Te2": "1 Nd at 3.19 Å, 2 La at 3.23 and 3.24 Å and 3 K (2 at 3.50 and 1 at 3.53 Å)"}, "lowest_mixture_of_other_formulas": [{"formula": "KLaTe2", "space_group": "R-3m", "share_of_atoms": 0.667, "formation_energy_eV_per_atom": -1.745, "structure_is_from": "the Materials Project"}, {"formula": "KNdTe2", "space_group": "R-3m", "share_of_atoms": 0.333, "formation_energy_eV_per_atom": -1.675, "structure_is_from": "the Materials Project"}], "energy_above_that_mixture_meV_per_atom": 0}, "structure": {"cell": {"a": 8.056, "b": 13.954, "c": 8.521, "beta": 108.37}, "sites": [["K", "2a", 0, 0, 0], ["K", "4g", 0, 0.3323, 0], ["La", "4h", 0, 0.1665, 0.5], ["Nd", "2d", 0, 0.5, 0.5], ["Te", "4i", 0.2441, 0, 0.7202], ["Te", "8j", 0.2379, 0.3353, 0.7198]], "relaxed_in": "r²SCAN+rVV10", "before_relaxation": {"source": "a calculated one from the Alexandria database", "space_group": "C2/m", "cell": {"a": 8.111, "b": 14.049, "c": 8.669, "beta": 108.17}, "sites": [["K", "2a", 0, 0, 0], ["K", "4g", 0, 0.3327, 0], ["La", "4h", 0, 0.1666, 0.5], ["Nd", "2d", 0, 0.5, 0.5], ["Te", "4i", 0.2422, 0, 0.7157], ["Te", "8j", 0.2367, 0.3351, 0.7156]]}}, "notes_on_the_results": {"notes": ["Through its 6 Te, La shares edges with 3 La and 3 Nd. Through its 6 Te, Nd shares edges with 6 La. That count leaves out K.", "No moments survive from a start with parallel spins.", "The band gap is indirect, from Γ to the zone-boundary point k = (0, 1, 0). The least direct gap lies at a point near k = (0, 0.87, 0). Here k is in the reciprocal axes of the conventional cell.", "In VASP's r²SCAN, the gap with spin–orbit coupling is 1.56 eV, against 1.82 eV without it. Its band edges weren't searched for again with spin–orbit coupling, so its gap with that may be too wide."], "on_the_method": {"known_error": "On compounds with a large volume per atom in our tests, it missed measured formation enthalpies by 0.06 eV per atom and volumes by 1.7% on average. Its competing phases and elements may have used any of our builds. Put on one zero, their energies agreed within 0.13 meV per atom in nine of ten, but about one magnetic run in fifty ended in another state."}}, "run_times": {"relaxation_and_ground_state": ["The learned potential PET-OMat, first guess at the structure, which DFT may not use (12 atoms): 6 s on 4 vCPUs (Intel Xeon).", "Our DFT code, r²SCAN+rVV10 single point (12 atoms, 3×3×3 k-mesh, spin-polarised): 31 s on 4 vCPUs (Intel Xeon).", "Our DFT code, r²SCAN+rVV10 relaxation, 2 runs (12 atoms): 13 s (3×3×3 k-mesh, 5 steps) and 19 s (100 k-points, 2 steps) on 16 vCPUs (Intel Xeon).", "Our DFT code, r²SCAN+rVV10 single point with band energies, 3 runs (12 atoms, 3×3×3 k-mesh): from 9 s (bands at 27 k-points) to 25 s (bands at 72 k-points) on 16 vCPUs (Intel Xeon), summing to 50 s."]}}